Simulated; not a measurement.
{"formula": "Zr6Cu5Zn", "space_group": "Immm", "property": "relaxed structure and formation energy", "method": {"name": "r²SCAN", "program": "dft", "known_error": "On alloys and other crystals with few anions or none in our tests, it missed measured formation enthalpies by 0.05 eV per atom and volumes by 1.5% on average. Its competing phases and elements may have used any of our builds. Put on one zero, their energies agreed within 0.13 meV per atom in nine of ten, but about one magnetic run in fifty ended in another state."}, "notes": ["The hull is built from a list of measured and predicted phases of these elements, in the same method. Most of those were relaxed by a learned potential and then loosely by DFT, which in a few left the potential's cell as it was.", "In our tests the cohesive energies of 22 transition metals missed by 0.4 eV per atom on average, and a compound carries its elements' errors in proportion.", "The states at the Fermi level are averaged over about 0.1 eV.", "A label such as Zr1 counts that element's sites, in the structure's order.", "The formation energy is relative to ω-Zr (lower in r²SCAN than its usual form), fcc Cu and hcp Zn.", "Our list of phases has no other structure of this formula, so none was compared.", "r²SCAN can give a metal moments that are too large, or that the real one lacks, and can choose the wrong order."], "structure": {"cell": {"a": 4.629, "b": 6.545, "c": 13.905}, "sites": [["Zr", "4g", 0, 0.2451, 0], ["Zr", "8l", 0, 0.2522, 0.3306], ["Cu", "2b", 0, 0.5, 0.5], ["Cu", "4i", 0, 0, 0.1645], ["Cu", "4j", 0.5, 0, 0.3389], ["Zn", "2c", 0.5, 0.5, 0]], "relaxed_in": "r²SCAN", "before_relaxation": {"source": "a calculated one from the Alexandria database", "space_group": "Immm", "cell": {"a": 4.661, "b": 6.537, "c": 13.992}, "sites": [["Zr", "4g", 0, 0.2465, 0], ["Zr", "8l", 0, 0.2513, 0.3315], ["Cu", "2b", 0, 0.5, 0.5], ["Cu", "4i", 0, 0, 0.1649], ["Cu", "4j", 0.5, 0, 0.3384], ["Zn", "2c", 0.5, 0.5, 0]]}}, "values": {"formation_energy_eV_per_atom": -0.141, "energy_above_hull_meV_per_atom": 49, "cohesive_energy_eV_per_atom": 4.73, "band_gap_eV": 0.0, "states_at_fermi_level_per_eV_per_atom": 0.53, "unenhanced_sommerfeld_coefficient_mJ_per_K2_per_mol_of_atoms": 1.24, "density_g_per_cm3": 7.33, "volume_Å3_per_atom": 17.56, "magnetic_order": "ferromagnetic", "kind_of_order_is_decided_in_this_method": true, "net_moment_μB_per_formula_unit": 4.32, "dimensions_of_bonding": 3, "is_polar": false, "nearest_neighbours_Å": {"Zr–Cu": 2.79, "Zr–Zn": 2.85}, "neighbours": {"Zr1": "6 Cu (4 at 2.79 and 2 at 2.82 Å), 2 Zn at 2.85 Å and 6 Zr (1 at 3.21, 4 at 3.30 and 1 at 3.34 Å)", "Zr2": "7 Cu at 2.83 to 2.86 Å, 1 Zn at 2.88 Å and 6 Zr (2 at 3.22, 1 at 3.24 and 3 at 3.30 Å)", "Cu1": "8 Zr (4 at 2.82 and 4 at 2.86 Å), 4 Cu at 3.25 Å and 2 Zn at 3.27 Å", "Cu2": "8 Zr (2 at 2.79, 4 at 2.83 and 2 at 2.84 Å) and 6 Cu (2 at 3.25, 2 at 3.27 and 2 at 3.35 Å)", "Cu3": "8 Zr (2 at 2.79, 4 at 2.85 and 2 at 2.86 Å), 2 Zn at 3.22 Å and 4 Cu (2 at 3.27 and 2 at 3.35 Å)", "Zn": "8 Zr (4 at 2.85 and 4 at 2.88 Å) and 6 Cu (4 at 3.22 and 2 at 3.27 Å)"}, "lowest_mixture_of_other_formulas": [{"formula": "Zr7Cu10", "space_group": "Cmce", "share_of_atoms": 0.545, "formation_energy_eV_per_atom": -0.183, "structure_is_from": "the Materials Project"}, {"formula": "Zr2Cu", "space_group": "I4/mmm", "share_of_atoms": 0.288, "formation_energy_eV_per_atom": -0.128, "structure_is_from": "the Materials Project"}, {"formula": "ZrZn", "space_group": "Pm-3m", "share_of_atoms": 0.167, "formation_energy_eV_per_atom": -0.322, "structure_is_from": "the Materials Project"}], "energy_above_that_mixture_meV_per_atom": 49}, "notes_on_the_results": {"notes": ["DFT reaches this structure both by itself and after a learned potential has taken the relaxation's first steps. No distortion of lower symmetry was looked for, except any that an order of spins or orbitals brings, so the crystal may be unstable against one."]}, "run_times": {"relaxation_and_ground_state": ["The learned potential PET-MAD, first guess at the structure, which DFT may not use (12 atoms): 10 s on 4 vCPUs (AMD EPYC).", "r²SCAN single point, 5 runs (12 atoms): from 7 s (144 k-points, light settings) to 47 s (144 k-points, spin-polarised, light settings) on 4 vCPUs, summing to 2.3 min.", "r²SCAN single point, 15 runs (spin-polarised): from 8 s (12 atoms, 144 k-points, light settings) to 2.9 min (24 atoms, 240 k-points) on 16 vCPUs, summing to 11 min.", "r²SCAN relaxation, 4 runs (spin-polarised): from 12 s (12 atoms, 64 k-points, 4 steps) to 95 s (24 atoms, 108 k-points, 7 steps) on 16 vCPUs, summing to 3.1 min.", "r²SCAN single point, 2 runs (12 atoms, 144 k-points, spin-polarised, light settings): 3.5 to 4.0 min each on 4 vCPUs (Intel Xeon).", "r²SCAN single point (24 atoms, 72 k-points, spin-polarised, light settings): 31 s on 16 vCPUs (AMD EPYC).", "r²SCAN single point with band energies (12 atoms, 432 k-points, bands at 175 k-points, spin-polarised): 59 s on 16 vCPUs (Intel Xeon).", "Together these used 4.8 vCPU-hours."]}}